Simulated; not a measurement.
{"formula": "Pd2Cu4Au3", "space_group": "C2/m", "property": "plasma frequency and Fermi velocity", "method": {"name": "r²SCAN", "program": "The DFT code and BoltzTraP2 26.3.1", "known_error": "In our tests on 28 metals, its plasma frequencies missed the measured ones by 13% in the median and were mostly too high, most of all in the magnets Fe and FeSn, at 1.7 and 2.6 times the measured."}, "notes": ["BoltzTraP2 interpolated the bands from 3290 irreducible k-points. The sums over the Fermi surface are at 300 K, without spin–orbit coupling. The plasma frequency is Drude's, unscreened. All electrons are taken to have one mean free path λ, which isn't calculated. Correlations that make electrons heavier are left out."], "values": {"plasma_frequency_eV": 6.52, "rms_fermi_velocity_1e5_m_per_s": 8.58, "resistivity_times_mean_free_path_1e-16_ohm_m2": 10.4, "lowest_plasma_frequency_eV": 6.14, "highest_plasma_frequency_eV": 6.83, "resistivity_times_mean_free_path_along_best_axis_1e-16_ohm_m2": 9.92, "resistivity_times_mean_free_path_along_worst_axis_1e-16_ohm_m2": 11.0}, "structure": {"cell": {"a": 8.251, "b": 3.973, "c": 8.08, "beta": 103.18}, "sites": [["Pd", "4i", 0.3352, 0, 0.784], ["Cu", "4i", 0.0009, 0, 0.3318], ["Cu", "4i", 0.3322, 0, 0.1064], ["Au", "2a", 0, 0, 0], ["Au", "4i", 0.3337, 0, 0.4303]], "relaxed_in": "r²SCAN", "starting_structure": "a calculated one from the Alexandria database"}, "ground_state": {"method": "r²SCAN", "program": "dft", "energy_above_hull_meV_per_atom": 19, "magnetic_order": "none"}, "notes_on_the_results": {"notes": ["The plasma frequency is 6.83 eV at 11° from [10−1], 6.57 at 10° from [101] and 6.14 along b, with a root mean square of 6.52. On their own k-mesh, these sums have 0.32 states per eV and atom at the Fermi level.", "The resistivity times λ is 9.92 × 10⁻¹⁶ Ω m² normal to the ab plane, 10.2 along a and 11.0 along b, with a harmonic mean of 10.4."]}, "run_times": {"this_property": ["r²SCAN single point with band energies, 11 runs (9 atoms, 384 k-points): from 14 s (bands at 164 k-points) to 26 s (bands at 823 k-points) on 16 vCPUs, summing to 3.7 min.", "BoltzTraP2, band interpolation and Boltzmann transport, 3 runs (9 atoms, 5 bands): from 13 s (164 irreducible k-points) to 16 s (1,214 irreducible k-points) on 4 vCPUs (AMD EPYC), summing to 42 s.", "BoltzTraP2, band interpolation and Boltzmann transport (9 atoms, 5 bands, 3,290 irreducible k-points): 28 s on 32 vCPUs (AMD EPYC).", "Together these used 77 vCPU-minutes."]}}